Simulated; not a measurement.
{"property": "capture of carriers at a defect's level", "host": "3C-SiC", "formula": "SiC", "space_group": "F-43m", "defect": "Sc on a site of Si", "symbol": "Sc_Si", "level": "(+1/0)", "series": ["Capture at the levels of Sc_Si in 3C-SiC", "Capture at the (+1/0) level of Sc_Si in 3C-SiC, alone and with a neighbouring defect", "Capture at the (+1/0) level of defects on a site of Si in 3C-SiC", "Capture at the (+1/0) level of Sc on a group-IV site, in several hosts"], "method": "Every value is calculated by DFT, and not measured, in our plane-wave PAW DFT code. Each is under its method's name: the screened hybrid HSE06; DD-r²SCAN, which is r²SCAN with a share of 1/ε∞ = 0.153 of unscreened exact exchange; the middle-range hybrid HISS; or plain r²SCAN, whose gap is too narrow. The cell has 216 sites, on r²SCAN's lattice, with a shifted 2×2×2 k-mesh and smooth cutoffs centred on 390 eV (HSE06, DD-r²SCAN, HISS and r²SCAN). Each charge's start came from a search of many sites, shapes and spins in r²SCAN and HSE06. HSE06 relaxed those starts. To find two states that a downhill path joins, one charge's structure is then given the other charge and relaxed. Each method relaxed both states at those spins, and followed each along the line through the minima, with closed shells kept unpolarised. Lower electronic states were searched for at both minima's structures, and not at the other points. The points take a looser SCF tolerance than the default, which moved a test's energy by under 0.2 meV. Where the carrier leaves its orbital on the defect, the difference of the two curves is extended as a straight line. Levels have Kumagai and Oba's correction (Phys. Rev. B 89, 195205), and count from that method's own band edges. The ions beyond the cell are added, as a second vibration that a point charge displaces, to the relaxation energies, Huang–Rhys factors, light, barriers and cross-sections. Cross-sections follow Alkauskas, Yan and Van de Walle (Phys. Rev. B 90, 075202), on each method's anharmonic curves. All take HSE06's electron–phonon coupling with the bands within 26 meV of the edge, uncorrected for the cell's charge, and a point charge's Sommerfeld factor at HSE06's harmonic mean mass. That analysis is by our own code. There is no spin–orbit coupling, dispersion term, vibrational entropy or narrowing of the gap by vibrations.", "lab_check": {"result": "This kind missed most of the marks that were set before it was compared with measurements. Only its levels passed. The figures are HSE06's, mostly for Si, Ge and GaN, and no gate oxide or silicon nitride was checked.", "levels": "Passed in HSE06 and DD-r²SCAN, and missed in the other two. 55 of 57 were found, and missed by 0.13 eV on average (10% of the gap), and by up to 0.67. DD-r²SCAN's missed by 0.13, HISS's by 0.18 and r²SCAN's by 0.28. Differences within a host missed by 0.14 eV, which is 90% of their mean size, though those over 0.2 eV had the right sign in 93% of pairs. The only three in oxides (Ga₂O₃ and ZnO) were all about 0.4 eV too shallow (34 to 71% of their depth). HSE06's gaps of GaN and AlN are 8% too narrow, and the other hybrids' 5 to 16% too wide. Oxides' gaps may be further off.", "relaxation_energies": "Missed. 20 were too large by 0.17 eV on average (53% of the measured mean), as an offset and not a factor, and the other hybrids' were larger still. In GaN about 0.07 eV of that comes from how the measured ones are defined. Changes within a host were good to 28%, and those over 0.1 eV had the right sign in 96% of pairs. Ten phonon energies were 37% too low, largely as they leave out the ions beyond the cell.", "light": "Missed. All 16 energies were too low, by 0.45 eV on average (17%; DD-r²SCAN's missed by 12% and HISS's by 11%) and by up to 1.3 in ZnO, though changes over 0.2 eV within a host all had the right sign. Ten widths in GaN were within 11% on average, but their order was unreliable.", "cross_sections": "Missed badly. 30 of 44 got a value. The 16 that release under three times their relaxation energy were off by a median factor of 10, and by up to 10⁵. The other 14 were off by a median factor of about 6,000, and by up to 10¹⁰ or more, nearly all too low, as were all 7 at attractive centres.", "barriers": "Missed. The cross-sections' own had a value for only 11, which missed by 0.02 eV on average, or as much as their size. Of the 16 classical barriers on the curves, 8 were under 0.1 eV, and the rest were 0.12 to 2.3 eV. So a high barrier or a small cross-section here doesn't show that the real capture is slow."}, "known_error": "A random sample, of 69 levels of 25 defects, was repeated in HSE06 in a cell about twice as large, at one k-point. In gaps over 2 eV the levels moved by 0.3% of the gap on average, the relaxation energies by 1.5% of their mean and the barriers by 5% of theirs. In narrower gaps those were 1.3%, 7% and 27%, the last mostly in a few cases. Cross-sections typically moved under twofold, but at worst by over 10⁵ (in Ge). By the later, fuller set of those repeats, about one in nine distances between the minima, and one in seven Huang–Rhys factors, moved by 10% or more. Searching 26 crossings in all coordinates changed their barriers by about 20% of their mean, and lowered 5 by over 0.1 eV. In a small cell, VASP's HSE06 repeated 172 sums of the two relaxation energies to 0.3% of their mean in the wider gaps, and to 0.5% in the narrower. In one more it ended in another electronic state, and was 55% higher. A barrier that rests on an extended curve is rough. Searching 47 defects again, with three times the random moves, found a state that was over 0.1 eV lower at 5 of their 154 stable charges (3%), all in oxides.", "definitions": "Q is the mass-weighted distance along the straight line from the higher charge's minimum (x = 0) to the lower's (x = 1). A charge's relaxation energy is its energy at the other's structure above its own minimum. Its phonon energy is from the cell's curvature along Q about that minimum, and its Huang–Rhys factor counts the phonons in its relaxation. A barrier on the curves is the least classical energy at which the two states meet, with the carrier at its band's edge. Tunnelling or a crossing off the line can make a real activation energy far lower, and a repulsive centre's field adds to it. Marcus's is (released − λ)²/4λ, for the mean relaxation energy λ, where the two are within twofold. A capture is inverted if it releases more than the final charge's relaxation energy. Light's energies are vertical ones, between the level and that band's edge. They're given where they lie in the gap and both charges keep the carrier on the defect, and don't show that it glows. A width is at half height, for a Gaussian. It takes one vibration along the line for all those in the cell, and so is narrower than they would give wherever soft and stiff ones both take part. A cross-section is for direct capture by many phonons alone, into one final structure, and is the coefficient over √(3kT/m), with the density-of-states mass. It leaves out capture through excited or hydrogen-like states, other vibrations, Auger capture and light, so a real one can be far larger. The carrier is taken to be in its band, though many oxides trap holes by themselves. A host's atom between the sites, with an empty site beside it, has sometimes just swung aside by about 1 Å, with its bonds whole. A small v is a vacancy.", "notes_with_values_in_HSE06_unless_they_name_another_method": ["Some of these results are doubtful; see the notes after them."], "band_gap_eV": {"HSE06": 2.23, "DD-r²SCAN": 2.6, "HISS": 2.75, "r²SCAN": 1.72}, "level_above_valence_band_eV": {"HSE06": 0.05, "DD-r²SCAN": 0.21, "HISS": 0.27, "r²SCAN": -0.17}, "distance_between_the_minima_u½Å": {"HSE06": 1.19, "DD-r²SCAN": 1.21, "HISS": 1.21, "r²SCAN": 1.01}, "longest_move_of_an_atom_Å": {"HSE06": 0.17, "DD-r²SCAN": 0.17, "HISS": 0.17, "r²SCAN": 0.14}, "part_of_each_relaxation_energy_from_ions_beyond_the_cell_eV": 0.08, "states": [{"charge": 1, "net_spin_μB": 0, "structure_in_HSE06": "One Sc lies on a 4-fold site of Si, with 4 C at 2.10 to 2.17 Å.", "relaxation_is_a_rough_one_from_an_extended_curve_in": "HSE06 and DD-r²SCAN", "relaxation_energy_eV": {"HSE06": 0.4, "DD-r²SCAN": 0.44, "HISS": 0.5}, "phonon_energy_meV": {"HSE06": 45, "DD-r²SCAN": 46, "HISS": 51}, "Huang_Rhys_factor": {"HSE06": 7.8, "DD-r²SCAN": 8.4, "HISS": 8.9}}, {"charge": 0, "net_spin_μB": 1, "structure_in_HSE06": "One Sc lies on a 4-fold site of Si, with 4 C at 2.10 to 2.17 Å.", "relaxation_energy_eV": {"DD-r²SCAN": 0.46, "HISS": 0.55, "r²SCAN": 0.24}, "phonon_energy_meV": {"HSE06": 47, "DD-r²SCAN": 49, "HISS": 52}, "Huang_Rhys_factor": {"HSE06": 7.6, "DD-r²SCAN": 8.5, "HISS": 9.6}}], "electron_capture": {"reaction": "Sc_Si(+1) + e⁻ → Sc_Si(0)", "centre": "attractive", "energy_released_eV": {"HSE06": 2.18, "DD-r²SCAN": 2.39, "HISS": 2.49, "r²SCAN": 1.89}, "barrier_rests_on_an_extended_curve_in": "HSE06, DD-r²SCAN and HISS", "barrier_on_the_curves_eV": {"HSE06": "1.4 to 1.9, by whether the extension is straight or follows the carrier's eigenvalue", "DD-r²SCAN": "1.9 to over 2.5, by whether the extension is straight or follows the carrier's eigenvalue, whose 1.9 is usually the nearer"}, "Marcus's_barrier_eV": {"HSE06": 1.95, "DD-r²SCAN": 2.1, "HISS": 1.83}, "emitted_light_eV": {"HSE06": 1.77, "DD-r²SCAN": 1.93, "HISS": 1.94, "r²SCAN": 1.66}, "its_width_at_0_K_eV": {"DD-r²SCAN": 0.35, "HISS": 0.43}, "no_cross_section": "No usable electron–phonon coupling was obtained."}, "hole_capture": {"reaction": "Sc_Si(0) + h⁺ → Sc_Si(+1)", "centre": "neutral", "energy_released_eV": {"HSE06": 0.05, "DD-r²SCAN": 0.21, "HISS": 0.27, "r²SCAN": -0.17}, "barrier_rests_on_an_extended_curve_in": "HSE06 and DD-r²SCAN", "barrier_on_the_curves_eV": {"HSE06": 0.08, "DD-r²SCAN": 0.03, "HISS": 0.03}, "Marcus's_barrier_eV": {"HSE06": 0.08, "DD-r²SCAN": 0.03, "HISS": 0.03}, "absorbed_light_that_frees_the_carrier_eV": {"HSE06": 0.46, "DD-r²SCAN": 0.67, "HISS": 0.82, "r²SCAN": 0.07}, "no_cross_section": "No usable electron–phonon coupling was obtained."}, "agreement_between_methods": {"the_level_lies": {"in the gap's lower half": "HSE06, DD-r²SCAN and HISS", "outside the gap": "r²SCAN"}, "the_electron's_capture_is": {"inverted": "HSE06, DD-r²SCAN and HISS"}, "the_hole's_capture_is": {"not inverted": "HSE06, DD-r²SCAN and HISS"}, "range_of_λ_among_the_hybrids_as_percent_of_its_mean": 26}, "atoms_in_HSE06": {"orbital_that_takes_the_carrier": "By Löwdin's projections at x = 0.5 and one k-point, which can make like atoms differ, it has 41% on C4 (mostly p), 13% on Sc1 (mostly d), 6% on C9 (mostly p), 6% on C7 (mostly p) and 6% on C8 (mostly p), and 13% on the half of the atoms that is furthest from the defect.", "bonds_and_near_distances_that_change_most_Å_from_+1_to_0": ["C4–Sc1 2.169 → 2.100", "C4–Si1 1.880 → 1.842", "C4–Si2 1.880 → 1.842", "Si3–C4 1.876 → 1.843", "C5–Si1 1.872 → 1.895", "C6–Si2 1.872 → 1.895"], "columns": "atom | place at x = 0, in Å from the defect's middle | move to x = 1, in Å | moments at x = 0 and 1, in μB | Bader charges likewise", "nearest_atoms": ["Sc1 | 0.00 0.00 0.00 | -0.06 -0.06 -0.06 | 0.00 0.13 | 1.78 1.77", "C1 | -1.28 -1.17 1.17 | -0.03 -0.02 0.02 | 0.00 0.01 | -2.70 -2.73", "C2 | -1.28 1.17 -1.17 | -0.03 0.02 -0.02 | 0.00 0.01 | -2.70 -2.73", "C3 | 1.17 -1.29 -1.29 | 0.02 -0.01 -0.01 | 0.43 0.45 | -2.35 -2.34", "C4 | 1.17 1.29 1.29 | -0.09 -0.10 -0.10 | -0.43 0.01 | -2.35 -2.73", "Si1 | 2.11 -0.03 2.24 | -0.04 0.05 -0.04 | -0.04 0.00 | 2.85 2.86", "Si2 | 2.11 2.25 -0.03 | -0.04 -0.04 0.05 | -0.04 0.00 | 2.85 2.86", "Si3 | -0.15 2.23 2.23 | 0.05 -0.04 -0.04 | -0.04 0.00 | 2.85 2.86", "C5 | 0.97 -1.09 3.27 | 0.00 0.01 0.00 | 0.00 0.00 | -2.85 -2.85", "C6 | 0.97 3.27 -1.09 | 0.00 0.00 0.01 | 0.00 0.00 | -2.85 -2.85", "C7 | 3.18 1.10 3.30 | 0.00 -0.01 0.00 | -0.05 0.00 | -2.81 -2.85", "C8 | 3.18 3.30 1.10 | 0.00 0.00 -0.01 | -0.05 0.00 | -2.81 -2.85", "C9 | 0.98 3.30 3.29 | -0.01 0.00 0.00 | -0.05 0.00 | -2.80 -2.85"]}, "curves_in_HSE06": {"columns": "x | Q in u½Å | the cell's energy in eV above its own minimum, of Sc_Si(+1) | of Sc_Si(0). Brackets mark a point that the curve leaves out, as one charge's electrons are changing their state there or before it, and a dash one that wasn't obtained.", "points": ["-2.70 | -3.22 | 2.489 | (3.117)", "-1.97 | -2.35 | 1.391 | (1.837)", "-1.30 | -1.54 | 0.604 | (1.008)", "-0.66 | -0.78 | 0.153 | (0.536)", "0.00 | 0.00 | 0.000 | (0.328)", "0.25 | 0.30 | 0.021 | 0.203", "0.50 | 0.60 | 0.079 | 0.093", "0.75 | 0.89 | (0.165) | 0.024", "1.00 | 1.19 | (0.230) | 0.000", "1.61 | 1.92 | (0.372) | 0.144", "2.24 | 2.67 | – | 0.602", "2.89 | 3.44 | – | 1.401", "3.56 | 4.25 | – | 2.601"]}, "host_crystal": {"primitive_cell_Å": ["2.1783 -2.1783 0.0000", "-2.1783 0.0000 -2.1783", "2.1783 2.1783 0.0000"], "supercell_matrix": [[-3, 0, 3], [-3, 0, -3], [-3, -6, -3]], "nearest_image_Å": 13.1, "means_over_directions_in_r²SCAN": {"optical_permittivity": 6.55, "static_permittivity": 9.86, "mean_longitudinal_optical_phonon_meV": 121}, "masses_of_one_band_and_valley_in_HSE06": {"electron": {"density_of_states": 0.32, "harmonic_mean": 0.28}, "hole": {"density_of_states": 1.7, "harmonic_mean": 0.46}}}, "notes_on_the_results": {"notes_with_values_in_HSE06_unless_they_name_another_method": ["In the search for starts Sc_Si(+1) had another spin within 0.1 eV, so its spin is undecided.", "In r²SCAN the search's lowest Sc_Si(+1) had a net spin of 2 μB, but that method's values here are at HSE06's spin.", "Sc_Si(+1) has opposed moments, and may be a broken-symmetry stand-in for its true spin state.", "In HSE06, DD-r²SCAN and HISS Sc_Si(0) changes its electronic state on the way to the conduction band, probably as its remaining hole hops to the carrier's atom. Its curve is extended from before that change.", "In HSE06 the curves leave out one or more points at or between the minima, from where the energy or slope breaks from their trend, so barriers beyond that are less sure.", "In r²SCAN the level lies outside the gap, so one of the two charges would give up its carrier to a band.", "In r²SCAN the two states didn't keep one localised orbital and their own minima along the line, so there are no curves."]}, "run_times": ["HSE06 relaxation and search for lower electronic states in our DFT code, 3 runs (216 atoms): 35 to 44 s each on one H100.", "HSE06 in our DFT code: both charges' relaxations, the points of both curves, and the searches for lower electronic states (216 atoms): 362 s on one H100.", "HSE06 relaxation of the perfect supercell, and band edges in the primitive cell, in our DFT code (216 atoms): 14 s on one H200.", "HSE06 electron–phonon couplings with the band edges in our DFT code (216 atoms): 112 s on one H100.", "DD-r²SCAN in our DFT code: both charges' relaxations, the points of both curves, and the searches for lower electronic states (216 atoms): 419 s on one H100.", "DD-r²SCAN relaxation of the perfect supercell, and band edges in the primitive cell, in our DFT code (216 atoms): 19 s on one H200.", "HISS in our DFT code: both charges' relaxations, the points of both curves, and the searches for lower electronic states (216 atoms): 489 s on one H100.", "HISS relaxation of the perfect supercell, and band edges in the primitive cell, in our DFT code (216 atoms): 27 s on one H200.", "r²SCAN in our DFT code: both charges' relaxations, the points of both curves, and the searches for lower electronic states (216 atoms): 1,846 s on 32 vCPUs (AMD EPYC 9755).", "r²SCAN relaxation of the perfect supercell, and band edges in the primitive cell, in our DFT code (216 atoms): 22 s on 32 vCPUs (AMD EPYC)."]}